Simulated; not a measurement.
{"material": "amorphous Ga₀.₉Nb₀.₁O₁.₆ on Si", "family": "amorphous insulators on silicon, germanium and other cubic channels", "design": {"channel": "Si", "host": "Ga", "guest": "Nb", "share": 0.1, "nitrogen": 0}, "what": "one periodic stack of amorphous Ga₀.₉Nb₀.₁O₁.₆ and Si(001), with two interfaces", "formula": "Ga45Nb5O96Si88", "method": "A stack is periodic, with two abrupt interfaces on Si(001), and has no native oxide, interlayer, hydrogen or fixed charge. The insulator has just enough extra anions to take the electrons of the faces' cut bonds. The insulator was melted and quenched between the faces by the learned potential PET-MAD, with every mass set to 25 u, under restraints that keep the channel whole, its back bonds free of anions, the anions apart and the film unpolarised. Then r²SCAN relaxed it for up to about eight steps at one k-point, with the channel's inner planes held, and lined up the two sides by the potentials at their atoms. The insulator's edges are medians over 6 cells of the glass alone, which PET-MAD quenched and r²SCAN relaxed. They are from PBE0 with 1/ε∞ of exact exchange, in one snapshot of PET-MAD's zero-point and 300 K vibrations. The channel's edges are HSE06's at r²SCAN's lattice, with the valence edge raised as spin–orbit coupling raises r²SCAN's. The code is our DFT code, but for the channel's lattice and spin–orbit shift and the glass's ε∞, which are VASP's.", "check_against_measurements": {"summary": "This method failed its check, against internal photoemission from one group on 12 channels and photoemission from seven groups on silicon. Between channels, a change in the insulator's conduction edge over the channel's valence edge was 0.68 eV off (root mean square), where 0.5 was allowed and predicting no change gives 0.70. A change of insulator was 0.69 eV off for electrons, against 0.64, and 0.87 for holes, against 0.92. Without silica, both were about twice as far off as predicting no change. Against internal photoemission, the conduction edges of insulators other than silica lay 0.5 eV too low on silicon, on average, and 0.5 eV too high on germanium. Barriers for holes were 0.7 eV too high on average, and Al₂O₃'s and HfO₂'s on silicon 0.9 to 2.3 eV too high. Nine of the alloy channels weren't compared, SiGe among them. The channel's gap, which the barrier for electrons subtracts, is unchecked, as are the density, the permittivity and the bonds.", "properties": {}}, "caveats": ["The potential feels no long-range field, and it sets where the ions near the interface end up, and so the interface's dipole. Melting eight pairs again in r²SCAN moved their mean barriers by up to 0.7 eV, and the standard errors leave that out.", "A stack has a gap if r²SCAN gives it over 0.3 eV at its one k-point. The others are averaged in, and the mean is unsound if they are the majority.", "By our own rule, a cell is partly crystallised if its cations' strongest Bragg peak is over half a perfect crystal's. Glassy ones have 0.15 to 0.4 of it, and some lie between.", "The hybrid's gaps of these glasses can miss those of real films by about 2 eV either way. Silica's is 9.9 eV against a measured 8.9 (Afanas'ev and Stesmans, 2000)."], "this_stack": {"electron_barrier_ev": null, "hole_barrier_ev": null, "r2scan_gap_at_one_k_point_ev": 0.089}, "mean_of_all_stacks": {"electron_barrier_ev": null, "hole_barrier_ev": null, "percent_with_a_gap": 10.0}, "partly_crystallised": false, "strongest_bragg_peak_of_the_cations": 0.281, "mean_atom_of_the_channel_faces": {"bonds_to_insulator_anions": 2.0, "bonds_to_insulator_cations": 0.0, "bonds_along_the_face": 0.0, "share_with_under_four_bonds": 0.0}, "largest_force_left_ev_angstrom": 0.071, "quench_ps": 14.7, "structure_from_learned_potential": {"lattice_angstrom": [[10.88, 0.0, 0.0], [0.0, 10.88, 0.0], [0.0, 0.0, 31.812]], "sites_fractional": [["Si", 0.9824, 0.9869, 0.4364], ["Si", 0.2741, 0.2649, 0.4248], ["Si", 0.0196, 0.5234, 0.4238], ["Si", 0.2205, 0.731, 0.4295], ["Si", 0.5245, 0.9991, 0.4301], ["Si", 0.7206, 0.2187, 0.4337], ["Si", 0.4751, 0.4894, 0.4295], ["Si", 0.7829, 0.7681, 0.4353], ["Si", 0.1277, 0.3747, 0.3843], ["Si", 0.3814, 0.1145, 0.3864], ["Si", 0.1181, 0.8791, 0.3879], ["Si", 0.3685, 0.6281, 0.3858], ["Si", 0.6251, 0.375, 0.3899], ["Si", 0.8724, 0.1225, 0.3898], ["Si", 0.6372, 0.8676, 0.3871], ["Si", 0.8776, 0.6334, 0.3843], ["Si", 0.997, 0.247, 0.3443], ["Si", 0.2479, 0.9984, 0.3437], ["Si", 0.0016, 0.755, 0.3416], ["Si", 0.2509, 0.5006, 0.3414], ["Si", 0.5016, 0.2504, 0.3438], ["Si", 0.7522, 0.9998, 0.3433], ["Si", 0.5022, 0.7498, 0.344], ["Si", 0.7492, 0.5003, 0.3446], ["Si", 0.125, 0.125, 0.2993], ["Si", 0.375, 0.375, 0.2993], ["Si", 0.125, 0.625, 0.2993], ["Si", 0.375, 0.875, 0.2993], ["Si", 0.625, 0.125, 0.2993], ["Si", 0.875, 0.375, 0.2993], ["Si", 0.625, 0.625, 0.2993], ["Si", 0.875, 0.875, 0.2993], ["Si", 0.0, 0.0, 0.2565], ["Si", 0.25, 0.25, 0.2565], ["Si", 0.0, 0.5, 0.2565], ["Si", 0.25, 0.75, 0.2565], ["Si", 0.5, 0.0, 0.2565], ["Si", 0.75, 0.25, 0.2565], ["Si", 0.5, 0.5, 0.2565], ["Si", 0.75, 0.75, 0.2565], ["Si", 0.125, 0.375, 0.2137], ["Si", 0.375, 0.125, 0.2137], ["Si", 0.125, 0.875, 0.2137], ["Si", 0.375, 0.625, 0.2137], ["Si", 0.625, 0.375, 0.2137], ["Si", 0.875, 0.125, 0.2137], ["Si", 0.625, 0.875, 0.2137], ["Si", 0.875, 0.625, 0.2137], ["Si", 0.0, 0.25, 0.171], ["Si", 0.25, 0.0, 0.171], ["Si", 0.0, 0.75, 0.171], ["Si", 0.25, 0.5, 0.171], ["Si", 0.5, 0.25, 0.171], ["Si", 0.75, 0.0, 0.171], ["Si", 0.5, 0.75, 0.171], ["Si", 0.75, 0.5, 0.171], ["Si", 0.125, 0.125, 0.1282], ["Si", 0.375, 0.375, 0.1282], ["Si", 0.125, 0.625, 0.1282], ["Si", 0.375, 0.875, 0.1282], ["Si", 0.625, 0.125, 0.1282], ["Si", 0.875, 0.375, 0.1282], ["Si", 0.625, 0.625, 0.1282], ["Si", 0.875, 0.875, 0.1282], ["Si", 0.0002, 0.0048, 0.0852], ["Si", 0.2466, 0.2488, 0.0835], ["Si", 0.9967, 0.5062, 0.0849], ["Si", 0.2465, 0.7484, 0.0851], ["Si", 0.4933, 0.0067, 0.0849], ["Si", 0.7471, 0.2524, 0.0841], ["Si", 0.497, 0.5015, 0.0844], ["Si", 0.7509, 0.7458, 0.0874], ["Si", 0.1161, 0.3772, 0.0425], ["Si", 0.3651, 0.1233, 0.0373], ["Si", 0.1165, 0.8709, 0.0434], ["Si", 0.3661, 0.6215, 0.0407], ["Si", 0.618, 0.3753, 0.0406], ["Si", 0.8786, 0.1318, 0.0413], ["Si", 0.6225, 0.8708, 0.0489], ["Si", 0.8698, 0.6286, 0.0409], ["Si", 0.9686, 0.2898, 0.9969], ["Si", 0.2539, 0.9663, 0.9979], ["Si", 0.9692, 0.7785, 0.9982], ["Si", 0.2566, 0.4744, 0.9982], ["Si", 0.4731, 0.2726, 0.9963], ["Si", 0.7619, 0.9803, 0.0088], ["Si", 0.479, 0.7727, 0.0052], ["Si", 0.7534, 0.493, 0.9987], ["Ga", 0.3059, 0.5828, 0.9086], ["O", 0.5919, 0.9061, 0.743], ["O", 0.2022, 0.5041, 0.8711], ["O", 0.826, 0.4015, 0.8189], ["Nb", 0.7769, 0.3478, 0.6875], ["Ga", 0.3613, 0.8799, 0.5062], ["O", 0.5258, 0.7411, 0.9571], ["O", 0.7246, 0.0669, 0.8935], ["Ga", 0.0793, 0.2077, 0.6918], ["O", 0.354, 0.9899, 0.7798], ["Ga", 0.3605, 0.3294, 0.5052], ["O", 0.039, 0.7592, 0.7396], ["Ga", 0.9514, 0.6935, 0.9023], ["O", 0.2199, 0.2818, 0.7128], ["O", 0.1082, 0.0751, 0.7303], ["O", 0.8305, 0.8099, 0.8967], ["O", 0.305, 0.7968, 0.7205], ["O", 0.0661, 0.4448, 0.7926], ["O", 0.0318, 0.8418, 0.5845], ["O", 0.9415, 0.4646, 0.4609], ["Ga", 0.5072, 0.2405, 0.8001], ["Ga", 0.604, 0.107, 0.9307], ["Ga", 0.7858, 0.6383, 0.6716], ["Ga", 0.717, 0.9788, 0.7789], ["O", 0.8587, 0.0285, 0.6161], ["O", 0.334, 0.8752, 0.6343], ["O", 0.4634, 0.514, 0.9042], ["O", 0.2644, 0.7858, 0.4734], ["O", 0.839, 0.6913, 0.5566], ["O", 0.7381, 0.3452, 0.7441], ["O", 0.0748, 0.936, 0.8035], ["O", 0.5146, 0.239, 0.9482], ["O", 0.1892, 0.381, 0.6151], ["O", 0.5414, 0.7563, 0.8793], ["O", 0.6998, 0.2152, 0.6629], ["Ga", 0.9347, 0.4312, 0.5155], ["O", 0.3743, 0.8757, 0.9925], ["O", 0.0701, 0.7695, 0.8683], ["Ga", 0.5326, 0.3754, 0.8751], ["O", 0.4598, 0.2201, 0.8581], ["Ga", 0.4477, 0.1199, 0.5548], ["O", 0.1071, 0.0922, 0.5685], ["O", 0.8592, 0.0477, 0.8185], ["O", 0.1186, 0.1267, 0.6439], ["O", 0.035, 0.2883, 0.8691], ["O", 0.2657, 0.2586, 0.5494], ["Ga", 0.223, 0.0087, 0.8153], ["O", 0.4661, 0.0099, 0.9161], ["O", 0.5965, 0.9885, 0.6547], ["O", 0.4131, 0.2467, 0.7538], ["O", 0.5045, 0.5467, 0.475], ["Ga", 0.7881, 0.2512, 0.7914], ["O", 0.6145, 0.7009, 0.6776], ["O", 0.1886, 0.9754, 0.9518], ["O", 0.0473, 0.3121, 0.5286], ["O", 0.7297, 0.6967, 0.475], ["O", 0.0269, 0.7364, 0.9531], ["Ga", 0.6299, 0.7238, 0.8298], ["O", 0.6888, 0.4848, 0.6612], ["O", 0.4877, 0.9213, 0.4708], ["O", 0.6825, 0.5984, 0.7824], ["O", 0.2623, 0.9785, 0.8699], ["Ga", 0.431, 0.8475, 0.7594], ["O", 0.8587, 0.3886, 0.9884], ["O", 0.38, 0.37, 0.4439], ["O", 0.9191, 0.6233, 0.6367], ["Nb", 0.8383, 0.9655, 0.8711], ["O", 0.0442, 0.054, 0.476], ["Ga", 0.2161, 0.1949, 0.6019], ["Ga", 0.0838, 0.4178, 0.9062], ["Ga", 0.4442, 0.8422, 0.9149], ["O", 0.5099, 0.2643, 0.5262], ["O", 0.6136, 0.1153, 0.4426], ["Ga", 0.325, 0.4022, 0.7319], ["O", 0.5762, 0.5987, 0.5561], ["O", 0.201, 0.5065, 0.9502], ["O", 0.7642, 0.2572, 0.4804], ["Ga", 0.2858, 0.135, 0.7414], ["Ga", 0.2307, 0.5207, 0.6444], ["O", 0.0386, 0.5366, 0.5507], ["Ga", 0.1236, 0.1566, 0.5143], ["Ga", 0.2303, 0.9119, 0.6818], ["O", 0.7367, 0.2395, 0.5766], ["O", 0.9494, 0.2202, 0.7766], ["O", 0.9404, 0.3022, 0.6847], ["O", 0.1241, 0.6196, 0.4415], ["Nb", 0.7103, 0.107, 0.611], ["O", 0.5896, 0.0434, 0.5749], ["O", 0.6868, 0.3441, 0.8944], ["O", 0.1996, 0.1746, 0.8036], ["Nb", 0.8421, 0.539, 0.7773], ["Ga", 0.3542, 0.1188, 0.8906], ["Ga", 0.4368, 0.5989, 0.526], ["O", 0.3935, 0.5872, 0.6349], ["O", 0.7012, 0.5989, 0.8681], ["Ga", 0.0808, 0.1599, 0.908], ["Ga", 0.6487, 0.8645, 0.6891], ["Ga", 0.3235, 0.7317, 0.603], ["O", 0.9972, 0.0172, 0.896], ["O", 0.7724, 0.4541, 0.5303], ["Ga", 0.1665, 0.4167, 0.5565], ["O", 0.9161, 0.6626, 0.8076], ["O", 0.1744, 0.6527, 0.6134], ["Ga", 0.029, 0.9967, 0.6093], ["Ga", 0.5258, 0.561, 0.6694], ["O", 0.31, 0.4813, 0.5282], ["O", 0.3318, 0.0232, 0.5318], ["O", 0.3682, 0.3784, 0.9902], ["O", 0.6544, 0.1459, 0.7924], ["Ga", 0.794, 0.4561, 0.8749], ["O", 0.7021, 0.5589, 0.9571], ["O", 0.2196, 0.5334, 0.7035], ["O", 0.3839, 0.1448, 0.6109], ["O", 0.9412, 0.5208, 0.8992], ["O", 0.7169, 0.8691, 0.8236], ["Ga", 0.4318, 0.018, 0.6448], ["O", 0.4834, 0.7111, 0.7925], ["O", 0.5514, 0.4038, 0.8153], ["O", 0.4776, 0.4894, 0.7202], ["O", 0.0283, 0.2772, 0.9493], ["O", 0.8094, 0.8088, 0.6826], ["O", 0.8568, 0.5479, 0.7189], ["O", 0.8631, 0.8835, 0.9893], ["O", 0.3713, 0.7484, 0.5479], ["Ga", 0.0716, 0.2863, 0.8113], ["Ga", 0.1884, 0.6767, 0.7331], ["O", 0.3362, 0.4774, 0.7847], ["Ga", 0.1611, 0.8724, 0.9049], ["O", 0.6704, 0.0466, 0.9774], ["Ga", 0.0514, 0.7677, 0.8049], ["Ga", 0.6802, 0.3086, 0.5267], ["Ga", 0.6012, 0.6266, 0.9162], ["O", 0.1957, 0.6828, 0.7932], ["Nb", 0.9825, 0.68, 0.5857], ["Ga", 0.984, 0.0517, 0.7716], ["Ga", 0.7136, 0.6192, 0.5256], ["Ga", 0.5048, 0.5376, 0.778], ["O", 0.8816, 0.8781, 0.449], ["O", 0.8594, 0.974, 0.7412], ["O", 0.2406, 0.2257, 0.4735], ["O", 0.2381, 0.2121, 0.9134], ["O", 0.069, 0.9006, 0.6656], ["O", 0.3399, 0.0374, 0.6946], ["Ga", 0.1991, 0.5247, 0.8134], ["O", 0.2959, 0.7536, 0.9136], ["Ga", 0.9515, 0.8648, 0.7052]]}, "structure_after_r2scan": {"lattice_angstrom": [[10.88, 0.0, 0.0], [0.0, 10.88, 0.0], [0.0, 0.0, 31.812]], "sites_fractional": [["Si", 0.9837, 0.9872, 0.4332], ["Si", 0.2778, 0.263, 0.4244], ["Si", 0.0251, 0.5246, 0.423], ["Si", 0.2254, 0.733, 0.4282], ["Si", 0.5272, 0.0007, 0.4276], ["Si", 0.7227, 0.2199, 0.4312], ["Si", 0.4789, 0.4872, 0.4276], ["Si", 0.7862, 0.7681, 0.4326], ["Si", 0.1305, 0.3734, 0.3847], ["Si", 0.382, 0.114, 0.3855], ["Si", 0.1214, 0.8794, 0.3872], ["Si", 0.3715, 0.6279, 0.3856], ["Si", 0.6279, 0.3757, 0.3887], ["Si", 0.8737, 0.1236, 0.3885], ["Si", 0.6395, 0.867, 0.3862], ["Si", 0.881, 0.6316, 0.3838], ["Si", 0.9988, 0.248, 0.3437], ["Si", 0.2485, 0.9988, 0.3429], ["Si", 0.0029, 0.7555, 0.3413], ["Si", 0.2519, 0.5008, 0.3414], ["Si", 0.5021, 0.2509, 0.3433], ["Si", 0.753, 0.0, 0.3426], ["Si", 0.5035, 0.7504, 0.3435], ["Si", 0.7511, 0.5013, 0.3437], ["Si", 0.125, 0.125, 0.2993], ["Si", 0.375, 0.375, 0.2993], ["Si", 0.125, 0.625, 0.2993], ["Si", 0.375, 0.875, 0.2993], ["Si", 0.625, 0.125, 0.2993], ["Si", 0.875, 0.375, 0.2993], ["Si", 0.625, 0.625, 0.2993], ["Si", 0.875, 0.875, 0.2993], ["Si", 0.0, 0.0, 0.2565], ["Si", 0.25, 0.25, 0.2565], ["Si", 0.0, 0.5, 0.2565], ["Si", 0.25, 0.75, 0.2565], ["Si", 0.5, 0.0, 0.2565], ["Si", 0.75, 0.25, 0.2565], ["Si", 0.5, 0.5, 0.2565], ["Si", 0.75, 0.75, 0.2565], ["Si", 0.125, 0.375, 0.2137], ["Si", 0.375, 0.125, 0.2137], ["Si", 0.125, 0.875, 0.2137], ["Si", 0.375, 0.625, 0.2137], ["Si", 0.625, 0.375, 0.2137], ["Si", 0.875, 0.125, 0.2137], ["Si", 0.625, 0.875, 0.2137], ["Si", 0.875, 0.625, 0.2137], ["Si", 0.0, 0.25, 0.171], ["Si", 0.25, 0.0, 0.171], ["Si", 0.0, 0.75, 0.171], ["Si", 0.25, 0.5, 0.171], ["Si", 0.5, 0.25, 0.171], ["Si", 0.75, 0.0, 0.171], ["Si", 0.5, 0.75, 0.171], ["Si", 0.75, 0.5, 0.171], ["Si", 0.125, 0.125, 0.1282], ["Si", 0.375, 0.375, 0.1282], ["Si", 0.125, 0.625, 0.1282], ["Si", 0.375, 0.875, 0.1282], ["Si", 0.625, 0.125, 0.1282], ["Si", 0.875, 0.375, 0.1282], ["Si", 0.625, 0.625, 0.1282], ["Si", 0.875, 0.875, 0.1282], ["Si", 0.0021, 0.0037, 0.0854], ["Si", 0.2485, 0.2473, 0.0835], ["Si", 0.9967, 0.5065, 0.0846], ["Si", 0.2474, 0.7476, 0.0854], ["Si", 0.4949, 0.0052, 0.0845], ["Si", 0.7478, 0.2522, 0.0839], ["Si", 0.4987, 0.4994, 0.0839], ["Si", 0.7512, 0.746, 0.0863], ["Si", 0.1177, 0.3759, 0.043], ["Si", 0.3682, 0.1232, 0.0363], ["Si", 0.1206, 0.8713, 0.0432], ["Si", 0.3661, 0.6203, 0.0408], ["Si", 0.6197, 0.3742, 0.0389], ["Si", 0.8812, 0.1307, 0.0418], ["Si", 0.6243, 0.8729, 0.0471], ["Si", 0.8724, 0.6291, 0.039], ["Si", 0.9714, 0.2877, 0.9978], ["Si", 0.2583, 0.9661, 0.9977], ["Si", 0.9752, 0.7815, 0.9975], ["Si", 0.2582, 0.4712, 0.9986], ["Si", 0.474, 0.2719, 0.9946], ["Si", 0.7678, 0.9814, 0.0076], ["Si", 0.4793, 0.7703, 0.0056], ["Si", 0.7581, 0.49, 0.9973], ["Ga", 0.3079, 0.5746, 0.9095], ["O", 0.6003, 0.9006, 0.7433], ["O", 0.2058, 0.497, 0.8713], ["O", 0.8324, 0.4007, 0.8201], ["Nb", 0.7908, 0.3507, 0.6884], ["Ga", 0.3712, 0.8783, 0.505], ["O", 0.529, 0.7318, 0.958], ["O", 0.7189, 0.0597, 0.8887], ["Ga", 0.0906, 0.2068, 0.6904], ["O", 0.3614, 0.9821, 0.7805], ["Ga", 0.3715, 0.3254, 0.5046], ["O", 0.0484, 0.7534, 0.7382], ["Ga", 0.9541, 0.6887, 0.9027], ["O", 0.2345, 0.2762, 0.7101], ["O", 0.1123, 0.0776, 0.7295], ["O", 0.8293, 0.7997, 0.8965], ["O", 0.3166, 0.7884, 0.7208], ["O", 0.0795, 0.432, 0.7913], ["O", 0.0444, 0.8416, 0.5835], ["O", 0.9473, 0.4698, 0.4611], ["Ga", 0.513, 0.231, 0.8013], ["Ga", 0.6077, 0.1042, 0.9292], ["Ga", 0.7952, 0.6362, 0.6707], ["Ga", 0.7272, 0.972, 0.7796], ["O", 0.8713, 0.0274, 0.6155], ["O", 0.3491, 0.8701, 0.6343], ["O", 0.4656, 0.5074, 0.9035], ["O", 0.2687, 0.7906, 0.4721], ["O", 0.8561, 0.6899, 0.5533], ["O", 0.7536, 0.3443, 0.7453], ["O", 0.0878, 0.9279, 0.8001], ["O", 0.5132, 0.235, 0.9458], ["O", 0.2, 0.3802, 0.6146], ["O", 0.5399, 0.7515, 0.8804], ["O", 0.714, 0.22, 0.6622], ["Ga", 0.9471, 0.433, 0.5154], ["O", 0.3768, 0.8724, 0.9874], ["O", 0.0693, 0.7674, 0.8676], ["Ga", 0.534, 0.3653, 0.8768], ["O", 0.4621, 0.2109, 0.8583], ["Ga", 0.4618, 0.1184, 0.5553], ["O", 0.1183, 0.0902, 0.5659], ["O", 0.8685, 0.0261, 0.8179], ["O", 0.1253, 0.1272, 0.6416], ["O", 0.0404, 0.2813, 0.8701], ["O", 0.2805, 0.26, 0.5499], ["Ga", 0.2314, 0.0007, 0.8168], ["O", 0.4717, 0.0027, 0.9157], ["O", 0.608, 0.9884, 0.6558], ["O", 0.4197, 0.2393, 0.7547], ["O", 0.5126, 0.5438, 0.4731], ["Ga", 0.793, 0.2504, 0.7939], ["O", 0.6237, 0.6988, 0.677], ["O", 0.1893, 0.9775, 0.9516], ["O", 0.0587, 0.3119, 0.5274], ["O", 0.7337, 0.6979, 0.473], ["O", 0.0364, 0.7462, 0.9508], ["Ga", 0.6297, 0.7195, 0.8317], ["O", 0.6989, 0.4827, 0.66], ["O", 0.4934, 0.9214, 0.4684], ["O", 0.6868, 0.589, 0.7804], ["O", 0.2624, 0.9711, 0.8716], ["Ga", 0.4402, 0.8416, 0.7604], ["O", 0.8628, 0.3854, 0.9861], ["O", 0.385, 0.3672, 0.443], ["O", 0.9262, 0.6238, 0.6346], ["Nb", 0.8391, 0.9567, 0.872], ["O", 0.0439, 0.0561, 0.4733], ["Ga", 0.2278, 0.192, 0.6005], ["Ga", 0.0869, 0.4104, 0.9076], ["Ga", 0.4442, 0.8358, 0.9178], ["O", 0.5222, 0.2621, 0.5256], ["O", 0.6144, 0.1182, 0.4402], ["Ga", 0.3346, 0.3961, 0.7317], ["O", 0.5885, 0.6003, 0.5539], ["O", 0.1994, 0.5034, 0.9504], ["O", 0.7698, 0.2566, 0.4779], ["Ga", 0.2911, 0.1293, 0.742], ["Ga", 0.2417, 0.5192, 0.6441], ["O", 0.053, 0.5356, 0.5502], ["Ga", 0.1234, 0.1551, 0.5116], ["Ga", 0.2436, 0.901, 0.6814], ["O", 0.7507, 0.2362, 0.5752], ["O", 0.9527, 0.2115, 0.7803], ["O", 0.9529, 0.3042, 0.6837], ["O", 0.1282, 0.6225, 0.4401], ["Nb", 0.7239, 0.1082, 0.6114], ["O", 0.603, 0.0433, 0.5762], ["O", 0.6915, 0.334, 0.8925], ["O", 0.2051, 0.1648, 0.8026], ["Nb", 0.8446, 0.5313, 0.7763], ["Ga", 0.3573, 0.1105, 0.8926], ["Ga", 0.4484, 0.5965, 0.5242], ["O", 0.406, 0.5827, 0.6342], ["O", 0.6987, 0.5916, 0.867], ["Ga", 0.0845, 0.1516, 0.9105], ["Ga", 0.6594, 0.8618, 0.6895], ["Ga", 0.3387, 0.7278, 0.6023], ["O", 0.9928, 0.0153, 0.8967], ["O", 0.7835, 0.453, 0.5296], ["Ga", 0.1804, 0.4152, 0.5559], ["O", 0.9222, 0.6559, 0.8047], ["O", 0.1873, 0.6517, 0.6126], ["Ga", 0.0412, 0.9967, 0.6079], ["Ga", 0.5366, 0.5573, 0.6698], ["O", 0.3212, 0.4794, 0.5264], ["O", 0.3485, 0.0189, 0.533], ["O", 0.3698, 0.378, 0.9864], ["O", 0.6636, 0.1411, 0.792], ["Ga", 0.7959, 0.4532, 0.8768], ["O", 0.7123, 0.5493, 0.9531], ["O", 0.2301, 0.5299, 0.7029], ["O", 0.3943, 0.1409, 0.6113], ["O", 0.9458, 0.5171, 0.899], ["O", 0.7185, 0.8599, 0.8234], ["Ga", 0.443, 0.016, 0.646], ["O", 0.4904, 0.7036, 0.7928], ["O", 0.5551, 0.3948, 0.816], ["O", 0.4879, 0.4817, 0.7199], ["O", 0.0334, 0.272, 0.9501], ["O", 0.8197, 0.8058, 0.682], ["O", 0.8636, 0.5401, 0.7171], ["O", 0.8684, 0.8846, 0.987], ["O", 0.3812, 0.7447, 0.5466], ["Ga", 0.0788, 0.2779, 0.8132], ["Ga", 0.197, 0.6703, 0.734], ["O", 0.3435, 0.4752, 0.7836], ["Ga", 0.1608, 0.8608, 0.9081], ["O", 0.689, 0.0554, 0.9739], ["Ga", 0.0571, 0.7618, 0.8055], ["Ga", 0.6928, 0.3068, 0.5255], ["Ga", 0.6019, 0.6212, 0.9166], ["O", 0.1998, 0.6745, 0.7936], ["Nb", 0.9954, 0.6795, 0.5846], ["Ga", 0.9919, 0.0461, 0.7717], ["Ga", 0.7265, 0.6189, 0.5235], ["Ga", 0.5126, 0.529, 0.7786], ["O", 0.884, 0.8783, 0.4462], ["O", 0.8682, 0.9706, 0.7399], ["O", 0.2476, 0.2216, 0.4735], ["O", 0.2411, 0.2083, 0.9122], ["O", 0.0822, 0.8978, 0.6652], ["O", 0.3457, 0.0322, 0.6947], ["Ga", 0.2066, 0.5164, 0.8139], ["O", 0.2969, 0.7455, 0.9133], ["Ga", 0.9629, 0.8617, 0.7046]]}, "definitions": "The barrier for holes is the channel's valence edge less the insulator's, and that for electrons is the insulator's conduction edge less the channel's. By our own rule, the glass's valence edge passes over one filled level for every 20 anions, which in oxides usually puts it 0.2 to 0.7 eV under the highest, and with nitrogen can put it further. Its conduction edge passes over up to as many empty levels that are spread over fewer than ten atoms.", "notes_on_the_results": {"why_null": "Most of this design's stacks have no gap, so charge can cross their interfaces and pin the line-up. The mean barriers are left null, as are those of each stack with no gap."}, "run_times": ["r²SCAN and HSE06 on the channel's crystal in our DFT code (8 atoms): 26 s on 16 vCPUs (Intel Xeon).", "melt, quench and vibrations of the glass with PET-MAD, 6 runs (120 atoms): 2,551 to 3,313 s each on 4 vCPUs (AMD EPYC).", "r²SCAN relaxation of the glass in our DFT code, 6 runs (120 atoms): 232 to 789 s each on 16 vCPUs (AMD EPYC, Intel Xeon).", "levels of the glass in our DFT code, once with HSE06 and twice with dielectric-dependent PBE0, 6 runs (120 atoms): 422 to 808 s each on 16 vCPUs (AMD EPYC, Intel Xeon).", "melt and quench of the insulator on the channel with PET-MAD, 10 runs (234 atoms): 780 to 1,515 s each on 16 vCPUs (AMD EPYC, Intel Xeon).", "r²SCAN relaxation of the stack in our DFT code, 10 runs (234 atoms): 126 to 270 s each on 16 vCPUs (AMD EPYC, Intel Xeon)."]}